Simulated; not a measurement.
{"formula": "Ca4PNSe", "space_group": "Cmcm", "property": "Seebeck coefficient against doping and temperature", "of": {"carriers": "electrons"}, "method": {"name": "Boltzmann equation at a constant relaxation time, on r²SCAN's bands with spin–orbit coupling", "program": "The DFT code and BoltzTraP2 26.3.1", "known_error": "In our only tests with gaps over 1 eV in r²SCAN, on three oxides and TiCoSb, whose gaps reach 2.2 eV, it fell short of all 14 measured coefficients, typically by a third."}, "notes": ["BoltzTraP2 interpolated the bands from 162 k-points that symmetry leaves distinct, and misses further points near the edges by about 1 meV.", "Each mass is that of one parabolic band with as many electrons and the same conductivity or Seebeck coefficient.", "The values without an axis are for grains of all orientations side by side.", "While one sign of carrier conducts, the coefficient depends on how the relaxation time changes with energy, and not on its length. The second set of values has scattering in proportion to the density of states, which in doped crystals missed measurements by more, nearly always falling short, and sometimes had the wrong sign.", "The highest power factor is sought among the dopings of 10¹⁷ to 10²¹ per cm³ that give the coefficient the carriers' own sign, and leave the Fermi level within 0.5 eV of the gap.", "Doping only moves the Fermi level in the static crystal's bands, which is crude at 10²¹ per cm³. Phonon drag and polarons are left out, and whether the crystal can be so doped or so heated isn't calculated.", "The remaining notes are on the crystal's structure and ground state.", "The gap in r²SCAN is typically 20 to 30% too narrow, by our tests."], "caution": "Some of these results are doubtful; see the notes after them.", "values": {"net_doping_per_cm3": [1e+18, 1e+19, 1e+20, 1e+21], "seebeck_coefficient_microvolt_per_K": {"300 K": [-392, -203, -64, null], "600 K": [-484, -289, -119, null], "900 K": [-538, -344, -163, null]}, "seebeck_coefficient_with_scattering_by_density_of_states_microvolt_per_K": {"300 K": [-341, -158, -36, null], "600 K": [-430, -237, -74, null], "900 K": [-481, -286, -108, null]}, "seebeck_coefficient_by_axis_microvolt_per_K": {"a": {"300 K": [-392, -202, -64, null], "600 K": [-484, -289, -119, null], "900 K": [-538, -344, -164, null]}, "b": {"300 K": [-395, -206, -66, null], "600 K": [-486, -291, -118, null], "900 K": [-533, -339, -152, null]}, "c": {"300 K": [-392, -202, -64, null], "600 K": [-484, -289, -120, null], "900 K": [-538, -345, -165, null]}}, "conductivity_over_relaxation_time_1e18_per_ohm_m_s": {"300 K": [0.068, 0.67, 6.0, null], "600 K": [0.063, 0.63, 5.8, null], "900 K": [0.059, 0.59, 5.5, null]}, "conductivity_over_relaxation_time_by_axis_1e18_per_ohm_m_s": {"a": {"300 K": [0.088, 0.87, 7.8, null], "600 K": [0.082, 0.81, 7.5, null], "900 K": [0.077, 0.76, 7.1, null]}, "b": {"300 K": [0.027, 0.27, 2.5, null], "600 K": [0.026, 0.26, 2.4, null], "900 K": [0.024, 0.24, 2.2, null]}, "c": {"300 K": [0.088, 0.87, 7.8, null], "600 K": [0.082, 0.81, 7.5, null], "900 K": [0.077, 0.76, 7.1, null]}}, "undoped_seebeck_coefficient_microvolt_per_K": {"600 K": -188, "900 K": -138}, "undoped_seebeck_coefficient_with_scattering_by_density_of_states_microvolt_per_K": {"600 K": -626, "900 K": -474}, "undoped_seebeck_coefficient_by_axis_microvolt_per_K": {"a": {"600 K": -212, "900 K": -148}, "b": {"600 K": -94, "900 K": -98}, "c": {"600 K": -196, "900 K": -141}}, "undoped_conductivity_over_relaxation_time_1e18_per_ohm_m_s": {"600 K": 5.9e-05, "900 K": 0.0046}, "undoped_conductivity_over_relaxation_time_by_axis_1e18_per_ohm_m_s": {"a": {"600 K": 7.6e-05, "900 K": 0.0059}, "b": {"600 K": 2.6e-05, "900 K": 0.0019}, "c": {"600 K": 7.7e-05, "900 K": 0.0059}}, "undoped_carriers_of_each_sign_per_cm3": {"600 K": 560000000000000.0, "900 K": 4.7e+16}, "fermi_level_above_the_conduction_band_bottom_eV": {"300 K": [-0.05, 0.02, 0.16, null], "600 K": [-0.16, -0.04, 0.14, null], "900 K": [-0.3, -0.11, 0.11, null]}, "conductivity_mass_in_electron_masses": {"300 K": [0.42, 0.42, 0.47, null], "600 K": [0.45, 0.45, 0.49, null], "900 K": [0.48, 0.48, 0.51, null]}, "seebeck_mass_in_electron_masses": {"300 K": [0.45, 0.46, 0.47, null], "600 K": [0.47, 0.47, 0.48, null], "900 K": [0.48, 0.48, 0.49, null]}, "highest_power_factor_over_relaxation_time_1e10_W_per_m_K2_s": {"300 K": 3.1, "600 K": 8.3, "900 K": 15}, "doping_at_that_power_factor_per_cm3": {"300 K": 3e+19, "600 K": 8e+19, "900 K": 1e+20}, "seebeck_coefficient_at_that_power_factor_microvolt_per_K": {"300 K": -132, "600 K": -136, "900 K": -137}, "gap_of_these_bands_eV": 1.14}, "structure": {"cell": {"a": 6.533, "b": 14.912, "c": 6.539}, "sites": [["Ca", "4c", 0, 0.0811, 0.25], ["Ca", "4c", 0, 0.4107, 0.25], ["Ca", "8d", 0.25, 0.25, 0], ["P", "4c", 0, 0.8876, 0.25], ["N", "4c", 0, 0.2516, 0.25], ["Se", "4c", 0, 0.6082, 0.25]], "relaxed_in": "r²SCAN", "starting_structure": "a calculated one from the Alexandria database"}, "ground_state": {"method": "r²SCAN", "program": "dft", "energy_above_hull_meV_per_atom": 35, "magnetic_order": "none"}, "notes_on_the_results": {"notes": ["The bands have a gap of 1.14 eV, against a gap of 1.15 eV without spin–orbit coupling.", "Within 0.3 eV of their bottom, the conduction bands have minima at the zone-boundary point k = (0, 1, 0) (one valley). Here k is in the reciprocal axes of the conventional cell. Valleys with a barrier of under 15 meV between them count as one.", "The undoped values hang on the gap, and the coefficient above all on the assumption that electrons and holes have the same relaxation time. At 600 and 900 K they hold only for a perfect crystal, since a real one's defects can outnumber so few carriers. At 600 K the coefficient can be tens of μV/K off, since the sums count no state over 18 kT from the Fermi level. At 300 K the gap is too wide for the sums to give them.", "A null Seebeck coefficient at one doping is where the Fermi level would lie over 0.5 eV beyond the gap, which wasn't calculated."]}, "run_times": {"this_property": ["r²SCAN+SOC single point with band energies, 3 runs (14 atoms, 36 k-points): from 30 s (bands at 36 k-points) to 70 s (bands at 71 k-points) on 16 vCPUs, summing to 2.7 min.", "BoltzTraP2, band interpolation and Boltzmann transport (14 atoms, 10 bands, 162 irreducible k-points): 4 s on 4 vCPUs (AMD EPYC).", "BoltzTraP2, band interpolation and search for valleys (14 atoms, 10 bands, 162 irreducible k-points): 3 s on 4 vCPUs (AMD EPYC).", "Together these used 44 vCPU-minutes."]}}